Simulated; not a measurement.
{"series": "Ru(acac)2(CO)2* + O* → Ru(acac)(CO)2* + CH3C(O)2CHC(CH3)O* (acac is acetylacetonate, C5H7O2) on Ru(0001)", "what_changes": "the layer that covers the face", "about": "These values are gathered from the members' own records, and the series may have further members that aren't given here. A pair of members is compared in the methods that have both. The methods disagree on it if two put it in opposite orders, each by more than any stated margin, and it's otherwise too close to tell if one is within that margin. Signs are counted likewise. A percentage is null where the mean size is within the margin. Agreement between methods doesn't show that they're right.", "quantities": [{"quantity": "the top above the reactants, in eV", "methods_and_checks": ["Plane-wave PAW DFT. rev-vdW-DF2 made the structures and vibrations, from starts that learned potentials proposed, and r²SCAN+rVV10, optB88-vdW and RPBE are single points on those structures. optB88-vdW is close kin to rev-vdW-DF2, so their agreement shows little. RPBE has no dispersion, so it binds large fragments too weakly, to the slab and to each other. A star marks what is adsorbed. Energies are electronic, with no zero-point energy unless they say so. PET-MAD ran with D3 dispersion. A covered cell keeps its whole layer, and no barrier to getting through that is counted. Against 15 barriers of small molecules on Ru, Rh, Ir and NiAl, derived from measurements (three are those of functionals that match molecular beams, one of them RPBE), the mean absolute error was 0.41 eV (46% of the mean size) in rev-vdW-DF2, 0.50 (55%) in r²SCAN+rVV10, 0.35 (39%) in optB88-vdW and 0.16 (18%) in RPBE. On average rev-vdW-DF2 put the 7 from the gas 0.56 eV (77%) too low, the 5 splittings on the surface 0.29 eV (31%) too low and the 3 recombinations 0.28 eV (22%) too high. In rev-vdW-DF2, 29 differences between them of over 0.2 eV (0.87 on average) were 58% off, and 86% had the right sign. So rev-vdW-DF2 missed our pass mark (0.2 eV and 25%, with differences under 50% off and 85% right in sign). RPBE met it. Trends between faces are barely tested. No measured case had a halogen, a precursor or a large ligand, or was on Mo or a silicide. That check is of clean faces. Among spectators only two values were checked, water's binding among O on Ru and CO's barrier to burning among O on Rh (with 0.44 of a layer, against the measured 0.5), and the mean absolute error was 0.18 eV (20% of the mean size) in rev-vdW-DF2, 0.33 (37%) in r²SCAN+rVV10, 0.18 (21%) in optB88-vdW and 0.27 (30%) in RPBE. These are too few for a pass."], "members": [{"member": "none", "note": "On the lowest proposed path DFT couldn't converge this step's saddle, so the barrier is only an estimate, which may be too high or too low.", "rev-vdW-DF2": 0.97, "r²SCAN+rVV10": 1.24, "optB88-vdW": 1.02, "RPBE": 0.81}, {"member": "O*, 8 in the cell, or 5.0 a nm²", "note": "On the lowest proposed path DFT couldn't converge this step's saddle, so the barrier is only an estimate, which may be too high or too low. Its own record lists doubts.", "r²SCAN+rVV10": 1.48, "optB88-vdW": 1.18, "RPBE": 1.1}]}]}